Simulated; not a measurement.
{"formula": "BiZnFeO5", "space_group": "P2_1/c", "property": "band gap and magnetic moments under pressure", "method": {"name": "r²SCAN+U (U = 2.5 eV on Fe), from cells of slightly less and more volume with the shape and atoms relaxed, at 0 K", "program": "dft", "known_error": "In our tests of r²SCAN on nine mostly stiff crystals without moments, the gap's dE/d ln V was on average 1.0 eV from the measured one and its dE/dP 7 meV per GPa, though a soft crystal's error per GPa can be many times that, and those tests say nothing of a magnet's slopes."}, "notes": ["The slopes leave out spin–orbit coupling, which can change them.", "The remaining notes are on the crystal's structure and ground state.", "In our tests on oxides, the gap in r²SCAN with a U missed measured ones by 0.5 eV on average, and was about as often too wide as too narrow.", "r²SCAN+U can choose the wrong magnetic order, or give one to a crystal that really has none."], "caution": "The crystal's structure or ground state is in some doubt; see the notes after the results.", "structure": {"cell": {"a": 5.119, "b": 10.457, "c": 8.46, "beta": 102.77}, "sites": [["Bi", "4e", 0.0403, 0.0971, 0.1582], ["Zn", "4e", 0.4836, 0.1324, 0.8537], ["Fe", "4e", 0.1007, 0.6173, 0.9236], ["O", "4e", 0.1148, 0.5543, 0.1379], ["O", "4e", 0.2067, 0.2212, 0.6956], ["O", "4e", 0.2212, 0.0504, 0.9624], ["O", "4e", 0.2678, 0.7174, 0.4707], ["O", "4e", 0.3092, 0.5427, 0.782]], "relaxed_in": "r²SCAN+U (U = 2.5 eV on Fe)", "starting_structure": "a calculated one from the Materials Project"}, "values": {"gap_slope_with_pressure_meV_per_GPa": 24.4, "gap_slope_with_log_volume_eV": -2.52, "least_direct_gap_slope_with_log_volume_eV": -2.47, "log_moment_slope_with_log_volume": 0.02, "hydrostatic_bulk_modulus_GPa": 103}, "ground_state": {"method": "r²SCAN+U", "program": "dft", "energy_above_hull_meV_per_atom": 97, "band_gap_eV": 0.63, "band_gap_with_spin_orbit_eV": 0.66, "magnetic_order": "antiferromagnetic"}, "notes_on_the_results": {"notes": ["With 2% less and more volume (steps of 0.02 in ln V), and the shape and atoms relaxed, in the same magnetic order, the pressure changes by +2.13 and −2.01 GPa, which is a bulk modulus of 103 GPa. Each 1% of volume changes a by 0.41%, b by 0.23% and c by 0.31%, and the angles too.", "The r²SCAN+U gap changes by +49 meV when squeezed and by −51 meV when stretched, so dE/d ln V is −2.52 eV and dE/dP is 24.4 meV per GPa.", "The least direct gap changes by +48 meV when squeezed and by −51 meV when stretched, so its dE/d ln V is −2.47 eV and its dE/dP is 23.9 meV per GPa.", "The integral of the spin density's size, which is 0.62 μB per atom, changes by −0.04% when squeezed and by +0.04% when stretched, so d ln m/d ln V is 0.02.", "The remaining notes are on the crystal's structure and ground state.", "The ground state's band edges weren't searched for again with spin–orbit coupling, so its gap with that may be too wide."]}, "run_times": {"this_property": ["r²SCAN+U relaxation in a fixed cell, 7 runs (32 atoms, 108 k-points, spin-polarised): from 82 s to 6.2 min (both of those: 5 steps) on 16 vCPUs, summing to 29 min.", "r²SCAN+U single point with band energies, 3 runs (32 atoms, 108 k-points, bands at 47 k-points, spin-polarised): 82 s to 2.3 min each on 16 vCPUs (Intel Xeon), summing to 5.8 min.", "Together these used 9.3 vCPU-hours."]}}